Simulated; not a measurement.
{"formula": "LaCeO2Cl2", "space_group": "P4mm", "property": "relaxed structure and formation energy", "method": {"name": "r²SCAN+U (U = 1 eV on Ce)", "program": "dft", "known_error": "On oxides and halides of Ce and uranium in our tests, it missed measured formation enthalpies by 0.04 eV per atom on average."}, "notes": ["A learned potential took the relaxation's first steps, and DFT finished it. No distortion of lower symmetry was looked for, except any that an order of spins or orbitals brings, so the crystal may be unstable against one.", "The hull is built from a list of measured and predicted phases of these elements, in the same method. Most of those were relaxed by a learned potential and then loosely by DFT, which in a few left the potential's cell as it was.", "The energies of the metals with a U, and of O₂, F₂ and Cl₂, each have a shift that is fitted to measured formation enthalpies.", "A label such as Cl1 counts that element's sites, in the structure's order.", "The formation energy is relative to double hcp La, Ce's fitted energy, O₂'s fitted energy and Cl₂'s fitted energy.", "Our list of phases has no other structure of this formula, so none was compared.", "In our tests on UO₂, CeO₂ and CeF₃, the gap in r²SCAN+U was about 1 to 3 eV too narrow (against the measured gaps in Chen and Kaltsoyannis, J. Phys. Chem. C 126, 11426, 2022; Lukens et al., Chemical Science, 2023; and Itoh et al., Journal of Luminescence, 2009).", "r²SCAN+U can choose the wrong magnetic order, or give one to a crystal that really has none."], "caution": "Some of these results are doubtful; see the notes after them.", "structure": {"cell": {"a": 4.099, "c": 6.923}, "sites": [["La", "1a", 0, 0, 0], ["Ce", "1b", 0.5, 0.5, 0.3481], ["O", "2c", 0.5, 0, 0.1768], ["Cl", "1a", 0, 0, 0.5429], ["Cl", "1b", 0.5, 0.5, 0.8064]], "relaxed_in": "r²SCAN+U (U = 1 eV on Ce)", "before_relaxation": {"source": "a calculated one from the Open Quantum Materials Database", "space_group": "P4mm", "cell": {"a": 4.113, "c": 6.88}, "sites": [["La", "1a", 0, 0, 0], ["Ce", "1b", 0.5, 0.5, 0.352], ["O", "2c", 0.5, 0, 0.1729], ["Cl", "1a", 0, 0, 0.5448], ["Cl", "1b", 0.5, 0.5, 0.8018]]}}, "values": {"formation_energy_eV_per_atom": -3.532, "energy_above_hull_meV_per_atom": 1, "band_gap_eV": 1.49, "gap_is_direct": false, "least_direct_gap_eV": 1.51, "density_g_per_cm3": 5.45, "volume_Å3_per_atom": 19.38, "magnetic_order": "ferromagnetic", "kind_of_order_is_decided_in_this_method": false, "net_moment_μB_per_formula_unit": 1.0, "dimensions_of_bonding": 3, "is_polar": true, "nearest_neighbours_Å": {"Ce–O": 2.37, "La–O": 2.39, "La–Cl": 3.16, "Ce–Cl": 3.17}, "neighbours": {"La": "4 O at 2.39 Å and 5 Cl (1 at 3.16 and 4 at 3.19 Å) [1 more Cl at 3.76 Å]", "Ce": "4 O at 2.37 Å and 5 Cl (1 at 3.17 and 4 at 3.20 Å) [1 more Cl at 3.75 Å]", "O": "2 Ce at 2.37 Å and 2 La at 2.39 Å", "Cl1": "1 La at 3.16 Å and 4 Ce at 3.20 Å", "Cl2": "1 Ce at 3.17 Å and 4 La at 3.19 Å"}, "shortest_distances_of_other_pairs_Å": {"La–Ce": 3.77}, "lowest_mixture_of_other_formulas": [{"formula": "La3CeO4Cl4", "space_group": "Pmm2", "share_of_atoms": 0.667, "formation_energy_eV_per_atom": -3.542, "structure_is_by_analogy": true}, {"formula": "CeOCl", "space_group": "P4/nmm", "share_of_atoms": 0.333, "formation_energy_eV_per_atom": -3.513, "structure_is_from": "the Materials Project"}], "energy_above_that_mixture_meV_per_atom": 1}, "notes_on_the_results": {"notes": ["The lowest orders that were compared lie within 1 meV per magnetic atom of each other, so in this method the crystal would order only below about 10 K, if at all, unless other pairs of spins couple more strongly.", "Through its 4 O and 5 Cl, La shares faces with 4 La, edges with 8 Ce, and corners with 4 La. Through its 4 O and 5 Cl, Ce shares faces with 4 Ce, edges with 8 La, and corners with 4 Ce.", "The relaxed crystal is itself among the listed phases, one from OQMD.", "The magnetic order is undecided, since the lowest states are too close to rank with confidence.", "The gap depends on the order: in r²SCAN+U and on the same k-points, another state, with opposed spins and no net moment, has a gap that is 0.15 eV wider.", "Occupations of the f shells' natural orbitals, out of 1 for each spin, with U = 1 eV on Ce: Ce, majority 0.99, 0.03, 0.02 × 3, 0.01 × 2 and minority 0.02 × 3, 0.01 × 4.", "The electrons with a U may settle in several states, and this is the lowest that a search found in this cell. The orbitals with a U have less symmetry than the starting structure, and the atoms were free to follow. The moment on Ce is the spin alone, without the orbital moment, which opposes the spin and is usually larger.", "The band gap is indirect, from Z to Γ. Both edges of the gap belong to the majority spin. The least direct gap within one spin lies at Γ."]}, "run_times": {"relaxation_and_ground_state": ["The learned potential PET-MAD, first guess at the structure, which DFT may not use (6 atoms): 12 s on 4 vCPUs (AMD EPYC).", "r²SCAN+U single point, 16 runs: from 12 s (6 atoms, 72 k-points, light settings) to 88 s (12 atoms, 168 k-points, spin-polarised) on 4 vCPUs (Intel Xeon), summing to 7.2 min.", "r²SCAN+U search for the lowest filling of the orbitals, 2 runs (6 atoms, spin-polarised, light settings): 12 s (24 k-points) and 36 s (32 k-points) on 4 vCPUs (Intel Xeon).", "r²SCAN+U relaxation, 2 runs (6 atoms, 72 k-points, spin-polarised): 82 s (5 steps) and 98 s (7 steps) on 4 vCPUs (Intel Xeon).", "r²SCAN+U relaxation (6 atoms, 336 k-points, spin-polarised, 2 steps): 28 s on 16 vCPUs (AMD EPYC).", "r²SCAN+U single point with band energies (6 atoms, 336 k-points, bands at 108 k-points, spin-polarised): 23 s on 16 vCPUs (AMD EPYC).", "r²SCAN+U single point with band energies (6 atoms, 336 k-points, bands at 8 k-points, spin-polarised): 68 s on 4 vCPUs (Intel Xeon).", "Together these used 63 vCPU-minutes."]}}